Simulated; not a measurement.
{"title": "A matched pair for the selective deposition of Mo: MoCp₂H₂, with aniline as the inhibitor, on TiN(100) and on SiO₂", "precursor": "MoCp₂H₂ [bis(cyclopentadienyl)dihydridomolybdenum]", "inhibitor": "aniline", "co-reactant": "H₂ [hydrogen]", "series": ["Selective deposition: each precursor, after aniline, on two surfaces. The first is bare TiN(100), and the second is amorphous SiO₂ with 4.1 OH per nm²", "Selective deposition: MoCp₂H₂ [bis(cyclopentadienyl)dihydridomolybdenum], after each inhibitor, on two surfaces. The first is bare TiN(100), and the second is amorphous SiO₂ with 4.1 OH per nm²"], "method": "Plane-wave PAW DFT, on periodic slabs. Learned potentials quenched any glass and proposed the poses and paths, and r²SCAN+rVV10 refined the lowest, so it gives the structures, bond lengths and charges. The other functionals' energies are single points on those structures, with hybrids only where the slab has a gap. A lower pose or path may exist, and only a few sorts of first reaction were searched. On a layer those were up to three sorts at what is left of the surface, and one attack on the inhibitor.", "known_errors": "Such calculations failed our test of whether they predict a measured selectivity. A kinetic rule, which we fixed beforehand, turned their energies into a call of growth on one surface, on the other, or with no selectivity. It was right for 22 of 50 published cases (44%), where always saying “no selectivity” is right for 25. Of the 25 selective cases it got 6 and had 3 backwards, and it called 9 of the other 25 selective. Where all the functionals agreed it was right for 19 of 38. On 24 further cases it got 11, as does that same guess. This tests the slabs, the energies and that rule together, and says nothing of any one energy's accuracy. The simpler comparisons of rates that are given here weren't tested themselves, and neither they nor the methods' agreement should be read as a forecast of whether or where a film grows. Each surface is one small, ideal patch, which is taken to stay as it is. A rate is that of the most reactive site that was found, however scarce, so a face with few such sites can seem as reactive as one with many. Steps, grain boundaries, dirt, later reactions, the precursor's decomposition in the gas and the growth of nuclei are left out, so a ratio of first steps' rates isn't a film's selectivity. This method's transition states missed our check against measurements: r²SCAN+rVV10 put 18 of 19, mostly of small molecules on silicon and metals, lower against the gas than experiments do, and was off by 0.38 eV on average (76% of their mean size, or 3.7 decades in a rate at 250 °C), and rev-vdW-DF2 by 0.30 eV (59%). A second check judged r²SCAN+rVV10's mean errors by pass marks that we fixed beforehand. Its measurements are mostly of small molecules, and its desorptions mostly of weakly bound ones, near 200 K. The 55 free-energy barriers to desorption from metals were 22% off, mostly too high, which passes, but is no better than guessing one value for all (rev-vdW-DF2 was 30% off, mostly too low, and misses). Without Au and Ag r²SCAN+rVV10's error is 32%, which would miss. The 31 on bare oxides and graphite were 18% off, which passes (rev-vdW-DF2 was 29% off, and misses). The 20 prefactors of desorption were 1.5 decades off, mostly too high, which only just passes, but is no better than guessing one value for all. The 16 free-energy barriers to a first reaction on metals were 26% off, mostly too low, which misses (rev-vdW-DF2 was 26% off, mostly too low, and misses). The 14 free-energy barriers to a layer's decomposition on metals were 51% off, mostly too high, which misses, and is no better than guessing one value for all (rev-vdW-DF2 was 50% off, and misses). The worst was four times too high, in a perfect layer that left its fragments no free site, and 3 more layers gave no value. The 10 chances that a precursor reacts at a collision were 4.2 decades off, too high in 8, which misses, and is no better than guessing one value for all (rev-vdW-DF2 was 4.0 decades off, too high in 8, and misses). About half of those references are our estimates from the dose that saturates a face, whereas the calculation is for its best site. The 12 chances that H₂ or CH₄ reacts at a collision with a metal were 1.6 decades off, too high in 12, which passes (rev-vdW-DF2 was 1.0 decades off, too high in 10, and passes). The 43 full layers' densities were 27% off, which misses. On metals the outcome was right for 42 of 43 molecules that react on heating, and 18 of 27 that leave whole, which misses. Another 5 of its slowest cases hadn't ended. No rate was checked for a precursor of Mo, Ru or Hf, on a native oxide, or for any precursor on a layer. The SiO₂ slab isn't in its lowest form. The values here count from the slab as it was prepared, unless they say otherwise.", "definitions": "Energies are electronic ones, in eV, with no zero-point term. A binding energy, a top and a reaction energy count from the surface and the molecule apart, and are negative where they lie lower. A reaction's top is its highest saddle, or what stands in for one, and its products may lie higher still. Its barrier is that top above the whole molecule's bound state, as it's given. No barrier was searched between that state and the gas or a path's start, so the desorption barrier is taken as the binding's size. A reaction's values are those of the site where its path was followed, and its product may lie lower at another. A table of the fastest reaction's rates takes each method's own fastest at each temperature. But on a layer each reaction's way in from the gas was followed too, and gives the top where it's the harder step. A layer's loss counts from the intact layer, with any co-reactant apart. It's that of one of the better-held molecules, so a weaker one may go sooner, and the last ones later. A method that has no value for it is given r²SCAN+rVV10's in the fates. Those and the uptakes are a freshly dosed layer's, before any co-reactant. A star marks what is bound to the surface, and ·H a molecule or ligand that has taken up a hydrogen.", "rates": {"about": "Rates are by transition-state theory, from each named method's energies on r²SCAN+rVV10's structures, with a value for each temperature. The spread is the range of the methods' logarithms. rev-vdW-DF2 and optB88-vdW are close kin, so their agreement shows little. Gases are ideal, with their translation, rigid rotation, symmetry number and spin. Calculated vibrations are r²SCAN+rVV10's harmonic ones, of the whole molecule and of the surface's light atoms that it engages. A small imaginary one counts as real, and any under 50 cm⁻¹ is raised to that. Estimated vibrations come from a rule of ours, which turns a gas's rigid motions into soft vibrations and is fitted to calculated ones, so their prefactors are only typical ones. On 919 calculated states, most of them outside that fit, it misses the free energy's thermal part by 12% on average (about 13-fold in a rate at 280 °C), and by far more with bulky ligands, so it's shifted to match a like calculated state where there is one. For a bulky precursor that is bonded or reacting on an insulator's layer, that shift instead comes from fits of ours to how tightly its structure is held, made on about 4,000 calculated states. With each face left out in turn, they miss those states' thermal part by 5% on average (about threefold in a rate at 250 °C). They're less sure in the most crowded states, and at a top that is no saddle. On a conductor's layer the same fits are used, and are less sure, since they were made on insulators. They're corrected there by half of their mean miss on the clean face, for that precursor or else for others. Every site is taken to cover 0.2 nm², to match the calculated one, to ignore its neighbours and to trap each molecule that strikes it while it's empty. Desorption follows from that by detailed balance. “At once” marks a constant over kT/h, about 10¹³ s⁻¹, where this theory fails and no spread is given. A reaction's rate is how fast an unreacted site is converted for good, if that were its only reaction. A product can fall back until its by-product leaves, or until a further step uses it up, which is assumed to take a second. Only the time that a site spends unreacted is counted, so a rate can exceed that step's. A layer's group that leaves as a molecule counts as lost only once it's in the gas. An H atom that splits off an arriving molecule on a metal is assumed not to return. The rate includes the wait for a molecule, so it can't exceed the collisions, and methods that all reach that limit may still differ on the barrier. Tunnelling, other conformers and a weakly bound molecule's free gliding are left out, so the spread isn't the whole error. These are single steps on an ideal face, and not rates of growth.", "celsius": [150, 250, 350], "pressures_Pa": {"precursor": 10, "inhibitor": 100, "co-reactant": 100}}, "surfaces": {"TiN(100)": {"is": "bare TiN(100)", "work_function_eV": {"r²SCAN+rVV10": 2.79}}, "SiO₂": {"is": "amorphous SiO₂ with 4.1 OH per nm²", "note": "This is one patch of 1.5 nm² of one glass, whose sites differ from each other and from other patches'. It has strained small rings, and hollows about 5 Å deep.", "slab's_band_edges_from_the_vacuum_eV": {"r²SCAN+rVV10": {"highest_filled": -8.15, "lowest_empty": -1.93}, "HSE06-D3(BJ)": {"highest_filled": -9.09, "lowest_empty": -1.75}}}}, "precursor_on_the_clean_surfaces": {"TiN(100)": {"cell": "1.16 nm², 104 atoms before the gas, 3×3 k-points and 510 eV", "doubts": ["Some of these results are doubtful; see the notes after them."], "whole_molecule": {"held_by": "1 bond between its Mo and the face's N, 1 bond between its C and the face's Ti and 2 bonds between its H and the face's Ti", "shortest_distances_Å": {"its Mo to the face's N": 2.15, "its C to the face's Ti": 2.34, "its H to the face's Ti": 1.98}, "its_most_stretched_bond": "Mo–C, by 103%", "bader_charge_of_the_bound_molecule_e": -0.88, "binding_energy_eV": {"r²SCAN+rVV10": -2.17, "rev-vdW-DF2": -1.79, "optB88-vdW": -2.03, "spread": "0.38 eV (18%)"}, "vibrations": "calculated"}, "fastest_reaction_by_r²SCAN+rVV10_at_250_C": {"equation": "MoCp₂H₂ → MoH₂(C₅H₅)* + C₅H₅*", "doubts": ["Some of these results are doubtful; see the notes after them."], "sort": "scission of its Mo–C₅H₅ bond", "lengths_at_its_top_Å": {"Mo–C, parting": 5.2}, "bader_charge_of_the_gas's_atoms_at_its_end_e": -0.97, "reaction_energy_eV": {"r²SCAN+rVV10": -2.32, "rev-vdW-DF2": -1.91, "optB88-vdW": -2.2, "spread": "0.41 eV (18%)"}, "vibrations": "calculated", "log10_prefactor_per_second_at_250_C": 13.2, "notes_on_the_results": {"doubts": ["By r²SCAN+rVV10 at 250 °C its product mostly falls back, so its rate rests on the assumed further step, and would be higher if that is quicker.", "One of its bonds parts where no saddle was located, so its saddle is that of another stage.", "On its path the molecule comes near its periodic image, so the values include that contact."]}}, "other_reactions": [{"equation": "MoCp₂H₂ → C₁₀H₁₁Mo* + H*, by C–H scission, with the H going to the face's N", "doubts": ["Some of these results are doubtful; see the notes after them."], "r²SCAN+rVV10": {"reaction_energy_eV": -1.12}, "notes_on_the_results": {"doubts": ["At 250 °C its product mostly falls back.", "On its path the molecule comes near its periodic image, so the values include that contact."]}}], "notes_on_the_results": {"doubts": ["The bound molecule comes within 2.2 Å of its periodic image, so its energy includes that contact.", "The bound molecule has a bond far longer than in the gas (Mo–C, by 103%), so it's only loosely called whole. Its binding, and the barriers that count from it, are those of a molecule that has already opened or partly come apart."]}}, "SiO₂": {"cell": "1.45 nm², 101 atoms before the gas, 1×1 k-points and 540 eV", "whole_molecule": {"held_by": "3 dihydrogen bonds between its H and the face's H", "shortest_distances_Å": {"its H to the face's H": 1.71}, "bader_charge_of_the_bound_molecule_e": 0.11, "binding_energy_eV": {"r²SCAN+rVV10": -1.25, "rev-vdW-DF2": -1.16, "optB88-vdW": -1.42, "HSE06-D3(BJ)": -1.36, "ωB97M-V": -1.31, "spread": "0.26 eV (21%)"}, "vibrations": "calculated", "desorption": {"log10_prefactor_per_second_at_250_C": 17.3, "log10_rate_constant_per_second": {"r²SCAN+rVV10": [6.5, 8.2], "rev-vdW-DF2": [5.0, 7.4, 9.0], "optB88-vdW": [1.9, 4.9, 6.9], "HSE06-D3(BJ)": [2.5, 5.4, 7.3], "ωB97M-V": [3.2, 5.9, 7.7]}}}, "fastest_reaction_by_r²SCAN+rVV10_at_250_C": {"equation": "O–H* + MoCp₂H₂ → O–MoH(C₅H₅)₂* + H₂", "doubts": ["Some of these results are doubtful; see the notes after them."], "sort": "exchange of its H with the face's O–H", "lengths_at_its_top_Å": {"O–H, parting": 2.14, "Mo–H, parting": 2.48, "H–H, forming": 0.76, "Mo–O, forming": 2.92}, "reaction_energy_with_the_by_product_in_the_gas_eV": {"r²SCAN+rVV10": -0.87, "rev-vdW-DF2": -0.86, "optB88-vdW": -1.23, "HSE06-D3(BJ)": -0.81, "ωB97M-V": -0.92, "spread": "0.42 eV (48%)"}, "desorption_barrier_of_the_by_product_eV": {"r²SCAN+rVV10": 0.06, "rev-vdW-DF2": 0.06, "optB88-vdW": 0.08, "HSE06-D3(BJ)": 0.08, "ωB97M-V": 0.08, "spread": "0.02 eV"}, "vibrations": "calculated", "log10_prefactor_per_second_at_250_C": 13.0, "notes_on_the_results": {"doubts": ["Bonds changed as its surface was relaxed, so that may differ from its description."]}}, "other_reactions": [{"equation": "O–H* + MoCp₂H₂ → O–MoH₂(C₅H₅)* + CpH", "r²SCAN+rVV10": {"reaction_energy_with_the_by_product_in_the_gas_eV": 1.22}}]}}, "inhibitor_on_the_clean_surfaces": {"TiN(100)": {"cell": "1.16 nm², 104 atoms before the gas, 3×3 k-points and 510 eV", "whole_molecule": {"held_by": "1 bond between its N and the face's Ti", "shortest_distances_Å": {"its N to the face's Ti": 2.37}, "bader_charge_of_the_bound_molecule_e": -0.05, "binding_energy_eV": {"r²SCAN+rVV10": -1.35, "rev-vdW-DF2": -1.16, "optB88-vdW": -1.31, "spread": "0.19 eV (14%)"}, "vibrations": "calculated", "desorption": {"log10_prefactor_per_second_at_250_C": 17.6, "log10_rate_constant_per_second": {"r²SCAN+rVV10": [2.8, 5.7, 7.6], "rev-vdW-DF2": [5.0, 7.5, 9.1], "optB88-vdW": [3.2, 6.0, 7.9], "spread": [2.2, 1.8, 1.5]}}}, "fastest_reaction_by_r²SCAN+rVV10_at_250_C": {"equation": "aniline → NHPh* + H*, by N–H scission, with the H going to the face's N", "doubts": ["Some of these results are doubtful; see the notes after them."], "sort": "scission of its N–H bond at the face's N", "lengths_at_its_top_Å": {"N–H, parting": 1.37, "H–N, forming": 1.25}, "bader_charge_of_the_gas's_atoms_at_its_end_e": -0.31, "reaction_energy_eV": {"r²SCAN+rVV10": -0.71, "rev-vdW-DF2": -0.42, "optB88-vdW": -0.57, "spread": "0.29 eV (41%)"}, "vibrations": "calculated and estimated", "log10_prefactor_per_second_at_250_C": 12.7, "notes_on_the_results": {"doubts": ["By r²SCAN+rVV10 at 250 °C its H could return within a second, so its rate holds only if that H is carried off."]}}, "other_reactions": [{"equation": "aniline → C₆H₆N* + H*, by C–H scission, on the face's metal atoms", "doubts": ["Some of these results are doubtful; see the notes after them."], "r²SCAN+rVV10": {"reaction_energy_eV": -0.55}, "notes_on_the_results": {"doubts": ["Its reaction energy is that of a lower form of the product, to which no way was calculated."]}}, {"equation": "aniline → C₆H₆N* + H*, by C–H scission, with the H going to the face's N", "r²SCAN+rVV10": {"reaction_energy_eV": -0.03}, "notes_on_the_results": {"doubts": ["At 250 °C its product mostly falls back."]}}]}, "SiO₂": {"cell": "1.45 nm², 101 atoms before the gas, 1×1 k-points and 540 eV", "whole_molecule": {"held_by": "1 hydrogen bond between its N and the face's H", "shortest_distances_Å": {"its N to the face's H": 1.73}, "bader_charge_of_the_bound_molecule_e": 0.11, "binding_energy_eV": {"r²SCAN+rVV10": -1.13, "rev-vdW-DF2": -1.03, "optB88-vdW": -1.3, "HSE06-D3(BJ)": -1.16, "ωB97M-V": -1.17, "spread": "0.27 eV (24%)"}, "vibrations": "calculated", "desorption": {"log10_prefactor_per_second_at_250_C": 17.4, "log10_rate_constant_per_second": {"r²SCAN+rVV10": [7.5, 9.0], "rev-vdW-DF2": [6.3, 8.5, 9.9], "optB88-vdW": [5.8, 7.7], "HSE06-D3(BJ)": [7.2, 8.8], "ωB97M-V": [7.1, 8.7]}}}, "fastest_reaction_by_r²SCAN+rVV10_at_250_C": {"equation": "OH* + aniline → NHPh* + H₂O", "doubts": ["Some of these results are doubtful; see the notes after them."], "sort": "condensation of its N–H with the face's O–H group", "lengths_at_its_top_Å": {"N–H, parting": 1.34, "O–H, parting": 1.34, "Si–N, forming": 1.85, "H–O, forming": 1.18}, "desorption_barrier_of_the_by_product_eV": {"r²SCAN+rVV10": 0.5, "rev-vdW-DF2": 0.38, "optB88-vdW": 0.46, "HSE06-D3(BJ)": 0.39, "ωB97M-V": 0.47, "spread": "0.12 eV (24%)"}, "vibrations": "calculated", "log10_prefactor_per_second_at_250_C": 11.8, "notes_on_the_results": {"doubts": ["An approximate top stands in for its transition state, so its rate is rough.", "Its top is a saddle that a separate search of ours found, and wasn't converged again here."]}}, "other_reactions": [{"equation": "aniline → NHPh* + H*, by N–H scission, opening one of the face's Si–O bonds", "r²SCAN+rVV10": {"reaction_energy_eV": -0.46}, "notes_on_the_results": {"doubts": ["At 250 °C its product mostly falls back."]}}]}}, "inhibitor_layers": {"TiN(100)": {"form": "a layer of C₆H₆N from aniline, held by N–Ti bonds (aniline → C₆H₆N* + ½ H₂)", "doubts": ["Some of these results are doubtful; see the notes after them."], "molecules_in_the_cell": 8, "height_Å": 6.5, "bonds_to_the_face": {"N–Ti": {"for_each_molecule": 1.0, "mean_Å": 1.97}}, "share_of_the_face_hidden_from_above": 0.92, "widest_opening_from_above_Å": 0.9, "widest_opening_with_one_missing_Å": 2.0, "energy_of_adding_the_first_eV": {"r²SCAN+rVV10": -1.27, "rev-vdW-DF2": -0.99, "optB88-vdW": -1.19, "spread": "0.28 eV (22%)"}, "loss_by_H₂": {"equation": "C₆H₆N* + H₂ → aniline + H*", "note": "In r²SCAN+rVV10 its top is crossed far faster than this, and the rate is set by the escape of what leaves.", "reaction_energy_with_the_by_product_adsorbed_eV": {"r²SCAN+rVV10": -0.02, "rev-vdW-DF2": 0.06, "optB88-vdW": 0.09, "spread": "0.11 eV"}, "reaction_energy_with_the_by_product_in_the_gas_eV": {"r²SCAN+rVV10": 1.66, "rev-vdW-DF2": 1.6, "optB88-vdW": 1.86, "spread": "0.26 eV (16%)"}, "vibrations": "calculated", "log10_rate_per_molecule_per_second": {"r²SCAN+rVV10": [-11.3, -7.4, -4.8], "rev-vdW-DF2": [-10.7, -6.9], "optB88-vdW": [-13.8, -9.4, -6.5]}}, "notes_on_the_results": {"doubts": ["The program warned of the cell with 4 molecules (density in vacuum).", "The program warned of the cell with 5 molecules (density in vacuum).", "The program warned of the cell with 6 molecules (density in vacuum).", "The program warned of the cell with 7 molecules (density in vacuum).", "The program warned of the cell with 8 molecules (density in vacuum).", "The program warned of the cell with 9 molecules (density in vacuum).", "The program warned of the layer with a hole (density in vacuum)."]}}, "SiO₂": {"form": "a layer of C₆H₆N from aniline, held by N–Si bonds, in place of some of the face's OH (aniline + OH* → C₆H₆N* + H₂O)", "molecules_in_the_cell": 5, "molecules_per_nm2": 3.4, "bonds_to_the_face": {"N–Si": {"mean_Å": 1.7}}, "hydrogen_bonds": {"the face's O–H to its N": {"for_each_molecule": 0.2, "mean_Å": 1.78}, "its N–H to the face's O": {"for_each_molecule": 0.2, "mean_Å": 2.17}}, "share_of_the_face_hidden_from_above": 0.81, "widest_opening_from_above_Å": 3.2, "widest_opening_with_one_missing_Å": 4.3, "energy_of_adding_the_first_eV": {"r²SCAN+rVV10": 0.11, "rev-vdW-DF2": 0.12, "optB88-vdW": -0.07, "HSE06-D3(BJ)": -0.05, "ωB97M-V": 0.0, "spread": "0.19 eV (173%)"}, "notes_on_the_results": {"doubts": ["By r²SCAN+rVV10 this form wouldn't be taken up in 100 s at 100 Pa and then stay for a second, between 100 and 300 °C, so the layer may not form.", "At 200 °C, with the inhibitor at 100 Pa and what it gives off at 0.1 Pa, this layer's free energy is about 0.4 eV a cell above that of a layer of 1 molecule, by r²SCAN+rVV10 and a lone molecule's thermal terms. So it would fill only with more of the inhibitor, or less of that gas."]}}}, "precursor_on_a_full_layer": {"TiN(100)": {"cell": "1.78 nm², with 264 atoms in the slab and its layer, 2×2 k-points and a cutoff of 510 eV", "not_searched": ["The clean face's reaction MoCp₂H₂ → C₁₀H₁₁Mo* + H*, by C–H scission, with the H going to the face's N wasn't searched here."], "whole_molecule": {"held_by": "no bond or hydrogen bond, going by distances", "shortest_distances_Å": {"its Mo to an inhibitor's H": 3.26}, "height_of_its_Mo_above_the_undisturbed_layer's_highest_heavy_atom_Å": 3.7, "bader_charge_of_the_bound_molecule_e": 0.02, "binding_energy_eV": {"r²SCAN+rVV10": -0.54, "rev-vdW-DF2": -0.47, "optB88-vdW": -0.65, "spread": "0.18 eV (33%)"}, "vibrations": "estimated", "desorption": {"log10_prefactor_per_second_at_250_C": 17.0, "log10_rate_constant_per_second": {"r²SCAN+rVV10": [11.9, 12.9, "at once"], "rev-vdW-DF2": [12.8, "at once", "at once"], "optB88-vdW": [10.6, 11.8, 12.7], "spread": [2.2, null, null]}}}}, "SiO₂": "It wasn't calculated, since this layer isn't shown to stay at any of these temperatures, by any of the methods."}, "precursor_on_a_layer_with_one_molecule_missing": {"TiN(100)": {"cell": "1.78 nm², with 251 atoms in the slab and its layer, 2×2 k-points and a cutoff of 510 eV", "not_searched": ["The clean face's reaction MoCp₂H₂ → C₁₀H₁₁Mo* + H*, by C–H scission, with the H going to the face's N wasn't searched here.", "The products of scission of its Mo–C₅H₅ bond didn't keep their bonds as DFT relaxed them."], "whole_molecule": {"held_by": "no bond or hydrogen bond, going by distances", "shortest_distances_Å": {"its C to the face's Ti": 2.69}, "height_of_its_Mo_above_the_undisturbed_layer's_highest_heavy_atom_Å": -1.0, "bader_charge_of_the_bound_molecule_e": 0.01, "binding_energy_eV": {"r²SCAN+rVV10": -0.52, "rev-vdW-DF2": -0.39, "optB88-vdW": -0.71, "spread": "0.32 eV (62%)"}, "vibrations": "estimated", "desorption": {"log10_rate_constant_per_second": {"r²SCAN+rVV10": [12.2, "at once", "at once"], "rev-vdW-DF2": ["at once", "at once", "at once"], "optB88-vdW": [9.9, 11.2, 12.2]}}}, "fastest_reaction_by_r²SCAN+rVV10_at_250_C": {"equation": "[C₆H₅N]H* + MoCp₂H₂ → [C₆H₅N]MoH(C₅H₅)₂* + H₂, where the inhibitor's group is in square brackets", "doubts": ["Its way in between the inhibitors wasn't followed all the way from the gas, and may have a higher point.", "Some of these results are doubtful; see the notes after them."], "sort": "an attack at the inhibitor's own N–H", "lengths_at_its_top_Å": {"N–H, parting": 1.48, "Mo–H, parting": 1.83, "H–H, forming": 0.93, "Mo–N, forming": 2.26}, "reaction_energy_with_the_by_product_in_the_gas_eV": {"r²SCAN+rVV10": 1.31, "rev-vdW-DF2": 1.39, "optB88-vdW": 1.01, "spread": "0.38 eV (29%)"}, "desorption_barrier_of_the_by_product_eV": {"r²SCAN+rVV10": 0.03, "rev-vdW-DF2": -0.07, "optB88-vdW": -0.05, "spread": "0.10 eV"}, "vibrations": "estimated", "log10_prefactor_per_second_at_250_C": 11.3, "notes_on_the_results": {"doubts": ["Its saddle wasn't followed down to the reactants and the products.", "Other bonds changed too, or an inhibitor was pushed up, and the energies include that."]}}}, "SiO₂": "It wasn't calculated, since this layer isn't shown to stay at any of these temperatures, by any of the methods."}, "comparison": {"about": "These are calculated steps on ideal slabs, and no forecast of whether or where a film grows, even where the methods agree. A rule that we built on such steps called 22 of 50 published cases of selective deposition rightly (44%), where always saying “no selectivity” gets 25. What follows comes from the same states as the rates above. The precursor's uptake is how often an empty site gains it for at least a second. Where the bound molecule stays that long, every collision is assumed to count, less any that a calculated saddle before that state turns back. Otherwise it's the collisions times the chance of its likeliest reaction that leaves its central atom there. It has a range where a product can fall back or carry that atom off, or where the whole molecule, if it ignored its neighbours, would fill most sites but leaves within a second, as the further step that uses that state up takes a second or no time. Where r²SCAN+rVV10 has a by-product leave within that second, its calculated exit is the further step, and gives no range. By our own criterion the inhibitor stays where a lone molecule takes the layer's form within 100 s at 100 Pa, and then can't return to the gas within a second. A form that loses an H to a metal, or an acidic one to a bare metallic nitride's N or a metal's adsorbed O (whose hop to the metal is assumed), stays instead unless it's over 0.2 eV uphill in free energy, with that H adsorbed or gone as H₂ at 0.1 Pa, and always where we lack the H's energy. The layer is then taken to be complete, unless heat removes one of its molecules, or takes one over the top of a scission on a metal (other than a β hydrogen's), within a second, which may only thin it, and the precursor then has no rate. Nor has it where a form that wouldn't last crosses such a top, or loses one of two fragments other than H, sooner than it returns to the gas. Otherwise, where no form stays the surface is taken to be clean, though a few molecules may still break there, and where only another form does, whose layer wasn't calculated, the precursor has no rate. A layer is full by our own cut-off on what a further molecule gains, and a missing molecule's site is as it was before the inhibitor came. Further bonds, cross-links and reactions of a molecule's leftover ligands are left out, and only a few sorts of loss were searched. A form that has given off a by-product is assumed not to return, though on a hydroxylated oxide it might, by taking a neighbouring OH's proton.", "the_inhibitor's_fate": {"TiN(100)": {"note": "These leave out its decomposition, which has no calculated rate.", "r²SCAN+rVV10": ["stays unless it decomposes", "stays unless it decomposes", "stays unless it decomposes"], "rev-vdW-DF2": ["stays unless it decomposes", "stays unless it decomposes", "stays unless it decomposes"], "optB88-vdW": ["stays unless it decomposes", "stays unless it decomposes", "stays unless it decomposes"]}, "SiO₂": {"r²SCAN+rVV10": ["reacts too slowly to stay", "reacts too slowly to stay", "reacts too slowly to stay"], "rev-vdW-DF2": ["reacts too slowly to stay", "reacts too slowly to stay", "reacts too slowly to stay"], "optB88-vdW": ["reacts too slowly to stay", "reacts too slowly to stay", "reacts too slowly to stay"], "HSE06-D3(BJ)": ["reacts too slowly to stay", "reacts too slowly to stay", "reacts too slowly to stay"], "ωB97M-V": ["reacts too slowly to stay", "reacts too slowly to stay", "reacts too slowly to stay"]}}, "log10_of_the_precursor's_uptake_on_TiN(100)_over_that_on_SiO₂": {"without the inhibitor": {"r²SCAN+rVV10": ["0.0 to 7.5", 6.9, 6.4], "rev-vdW-DF2": ["4.5 to 7.5", 6.8, "4.3 to 6.5"], "optB88-vdW": ["0.0 to 2.9", 3.2]}}, "at_250_C": {"the inhibitor": "By r²SCAN+rVV10, on TiN(100) the inhibitor stays unless it decomposes, and on SiO₂ it reacts too slowly to stay. On TiN(100) the layer's form lasts only if the H that it loses is carried off. On TiN(100) no rate is given for the layer's loss by heat. On SiO₂ the inhibitor would react in about 10^4.9 s, so a longer dose or a slightly lower barrier would leave some of it. On SiO₂ the inhibitor's own barrier is rough, as its top is no saddle.", "without the inhibitor": "By r²SCAN+rVV10, on TiN(100) the precursor binds by 2.2 eV and stays, and is assumed to be taken up at every collision, which is an upper limit, as any barrier on its way in is left out. On TiN(100) its bound state already has a bond far longer than in the gas, and so is partly reacted. On SiO₂ the precursor is taken up by reacting (O–H* + MoCp₂H₂ → O–MoH(C₅H₅)₂* + H₂), at about 10^-3 s⁻¹. Its calculated uptake is at least tenfold faster on TiN(100) by all 3 methods. It's over 1 s⁻¹ on both by optB88-vdW."}}, "run_times": {"about": "Measured hours of all the calculations that this pair draws on, most of which other records share. A card is a GPU.", "programs": ["dft", "dft", "PET-MAD-S 1.6.0", "simple-dftd3 1.7"], "r²SCAN+rVV10": {"core_hours": 1329.25, "card_hours": 0.46}, "rev-vdW-DF2": {"core_hours": 140.8}, "optB88-vdW": {"core_hours": 185.41}, "HSE06-D3(BJ)": {"core_hours": 4.56, "card_hours": 0.15}, "ωB97M-V": {"core_hours": 9.71, "card_hours": 0.31}, "searches, and other runs": {"core_hours": 731.35, "card_hours": 0.29}}}